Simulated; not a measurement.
{"formula": "Ti9In3O2", "space_group": "C2", "property": "magnetic ground state among collinear orders", "method": {"name": "r²SCAN", "program": "dft", "known_error": "On metals with no moment on V to Ni or in an f shell in our tests, it told rightly whether a magnet has a net moment or is an antiferromagnet in 4 of 7, gave moments to 7 of 18 that have no magnetic order, and made weak magnets' moments several times too large. Its competing phases and elements may have used any of our builds. Put on one zero, their energies agreed within 0.13 meV per atom in nine of ten, but about one magnetic run in fifty ended in another state."}, "notes": ["The moments are spins alone, and a site's is that within a sphere whose radius is about 0.4 of its atom's shortest bond.", "A label such as Ti1 counts that element's sites, in the structure's order.", "The crystal's structure is within 0.1 Å of space group C2/m.", "r²SCAN can give a metal moments that are too large, or that the real one lacks, and can choose the wrong order."], "caution": "Some of these results are doubtful; see the notes after them.", "values": {"magnetic_order": "antiferromagnetic", "kind_of_order_is_decided_in_this_method": true, "net_moment_μB_per_formula_unit": 0.0, "site_moments_μB": {"Ti1": [0.74, -0.74], "Ti5": [0.22, -0.22], "Ti3": [0.48, -0.48], "Ti2": [0.56, -0.56], "Ti4": [0.38, -0.38]}, "list_of_orders": [{"order": "spins opposed in 4/5 of the Ti–Ti pairs at 2.83 Å, 2/3 at 2.94 Å, none at 4.00 Å, half at 4.26 Å, none at 7.27 Å and none at 7.30 Å (0.4 μB on only 7/9 of the Ti)", "energy_meV_per_magnetic_atom": -10.2}, {"order": "spins opposed in 2/3 of the Ti–Ti pairs at 2.83 Å, 1/3 at 2.94 Å, none at 4.00 Å, 1/6 at 4.26 Å, 90% at 7.27 Å and 2/3 at 7.30 Å", "energy_meV_per_magnetic_atom": -9.6}, {"order": "spins opposed in 2/3 of the Ti–Ti pairs at 2.83 Å, none at 2.94 Å, none at 4.00 Å, all at 4.26 Å, half at 7.27 Å and none at 7.30 Å (0.3 μB on only 8/9 of the Ti)", "energy_meV_per_magnetic_atom": -2.7}, {"order": "spins opposed in none of the Ti–Ti pairs at 2.94 Å, all at 4.00 Å, all at 7.27 Å and all at 7.30 Å (0.3 μB on only 4/9 of the Ti)", "energy_meV_per_magnetic_atom": -0.7}, {"order": "parallel spins (0.3 μB on only 1/3 of the Ti)", "energy_meV_per_magnetic_atom": 0}]}, "structure": {"cell": {"a": 10.447, "b": 5.799, "c": 7.258, "beta": 92.86}, "sites": [["Ti", "2a", 0, 0, 0], ["Ti", "4c", 0.0794, 0.7409, 0.6572], ["Ti", "4c", 0.0797, 0.2738, 0.6571], ["Ti", "4c", 0.1672, 0.5079, 0.3256], ["Ti", "4c", 0.2491, 0.7551, 0.9998], ["In", "2a", 0, 0.5032, 0], ["In", "4c", 0.1675, 0.0069, 0.3354], ["O", "4c", 0.1606, 0.0064, 0.8284]], "relaxed_in": "r²SCAN", "starting_structure": "a calculated one from the Alexandria database"}, "ground_state": {"method": "r²SCAN", "program": "dft", "energy_above_hull_meV_per_atom": 37}, "notes_on_the_results": {"notes": ["By their coarse meshes of k-points, the list's energies can be several meV off.", "In a separate calculation of its elastic constants at 0 K, a strain lowered the structure's energy, so it came out mechanically unstable. These values are for it undistorted.", "The crystal's relaxation began in space group P-3m1 with 14 atoms in the primitive cell, and didn't keep that symmetry.", "Spins are parallel out to 2.76 Å, and opposed in all of the Ti2–Ti4 pairs at 2.92 Å and in all of the Ti3–Ti4 pairs at 2.92 Å. That leaves out the Ti atoms with smaller moments. The pairs that O bridges at over 140° are Ti–O–Ti at 4.23 Å (176 to 177°), half opposed; and Ti–O–Ti at 4.30 Å (175°), all parallel.", "This is the lowest state found from eight collinear starts. The list's distances and energies, per magnetic atom, are from rougher runs with fewer k-points, on the structure relaxed from parallel spins. The order that ends lowest has 2/3 at 2.83 Å, 2/3 at 2.94 Å, none at 4.00 Å, 1/3 at 4.26 Å, 19% at 7.27 Å and 2/3 at 7.30 Å opposed. With the two compared states relaxed and with the full k-points, this state lies 23 meV per magnetic atom below parallel spins. The list leaves out further states, from −0.6 up. The atoms that count as magnetic here are 7/9 of the Ti.", "This order ends lower than any in the list, after a relaxation that strains the crystal by up to 3.9% and shifts atoms by up to 0.13 Å."]}}